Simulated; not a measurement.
{"step": "HCHO* → CH2* + O*", "covered_by": "PF3*, 4 in the cell, or 3.6 a nm²", "face": "Mo(110)", "about": "Part of a network of reactions for the thermal atomic layer deposition of Mo on itself. The slab was cut from the crystal at rev-vdW-DF2's lattice (a = 3.149 Å), and is 6.7 Å thick, with its lowest 50% of atoms held. In rev-vdW-DF2's tests of this slab with Cl, CO and an adatom, a finer k-mesh than the energies' moved an energy of adsorption by up to 0.03 eV (1.5%), a wider cell (where the site was the same) by 0.02 eV (0.8%), and more held layers by 0.02 eV (0.9%), where the percentages are of those energies' mean size. ", "method": "Plane-wave PAW DFT in our DFT code. rev-vdW-DF2 made the structures and vibrations, from starts that learned potentials proposed, and r²SCAN+rVV10, optB88-vdW and RPBE are single points on those structures. optB88-vdW is close kin to rev-vdW-DF2, so their agreement shows little. RPBE has no dispersion, so it binds large fragments too weakly, to the slab and to each other. A star marks what is adsorbed. Energies are electronic, with no zero-point energy unless they say so. PET-MAD ran with D3 dispersion. The slab is Mo64, with its lowest 32 atoms held, in a cell of 1.12 nm² by 22.5 Å, with a dipole correction. Its k-mesh is 2×2 shifted for structures and 3×3 for energies, which are extrapolated from a Gaussian smearing of 0.2 eV. Each energy had a search for lower electronic states. rev-vdW-DF2's also tested for a magnet, and the other methods have spin only where it found one. In a bond or a structure the slab's atoms are marked (s) and the layer's (l), and z is from the slab's highest atom under the layer alone. Atoms count as bonded within 1.22 times the sum of their covalent radii plus 0.1 Å, and hollows of different stacking aren't told apart. Wavenumbers are with the slab held still, so by the reduced mass the stretch of a bond to one of its atoms is too low, by up to about half where that atom is much the lighter. The layer is held still too, so the stretch of a heavy atom's bond to one of its light atoms can be several times too low. The layer's copies are spectators, and whatever the equation names is added to them. Every structure has that same count, which stay whole on the slab but are arranged anew, and its energy is taken against the layer alone, as its own search arranged it, which needn't be the lowest way. What is added can squeeze the spectators into the rest of a small cell, which can cost more than on a wide face at this coverage. Only a metal atom that is added, bare or in a complex, may bond to spectators, and not if one of its ligands is their like. Any other bond to one counts as another species, and so as another step. Whether such a layer would form, or last at a process's temperature, isn't tested here. Each reactant and product is at its lowest found, in a cell of its own with the whole layer.", "the_layer_alone_in_rev-vdW-DF2": {"copies_by_their_bonds": {"P to 2 Mo": 4}}, "search": "The learned potential PET-MAD began 18 scans and 40 guesses with the bonds half made, tried tops in 64 further arrangements of the spectators, and refined the lowest. DFT tried 3 of its lowest paths, and a lower one may exist. Moves between sites, of the spectators too, are taken to be faster than the step.", "known_errors": ["Against 15 barriers of small molecules on Ru, Rh, Ir and NiAl, derived from measurements (three are those of functionals that match molecular beams, one of them RPBE), the mean absolute error was 0.41 eV (46% of the mean size) in rev-vdW-DF2, 0.50 (55%) in r²SCAN+rVV10, 0.35 (39%) in optB88-vdW and 0.16 (18%) in RPBE. On average rev-vdW-DF2 put the 7 from the gas 0.56 eV (77%) too low, the 5 splittings on the surface 0.29 eV (31%) too low and the 3 recombinations 0.28 eV (22%) too high. In rev-vdW-DF2, 29 differences between them of over 0.2 eV (0.87 on average) were 58% off, and 86% had the right sign. So rev-vdW-DF2 missed our pass mark (0.2 eV and 25%, with differences under 50% off and 85% right in sign). RPBE met it. Trends between faces are barely tested. No measured case had a halogen, a precursor or a large ligand, or was on Mo or a silicide.", "That check is of clean faces. Among spectators only two values were checked, water's binding among O on Ru and CO's barrier to burning among O on Rh (with 0.44 of a layer, against the measured 0.5), and the mean absolute error was 0.18 eV (20% of the mean size) in rev-vdW-DF2, 0.33 (37%) in r²SCAN+rVV10, 0.18 (21%) in optB88-vdW and 0.27 (30%) in RPBE. These are too few for a pass.", "A lower arrangement may exist. A fragment that is no step's reactant has seldom had such a start.", "Of 161 random states and tops on covered faces, a search twice as long from another seed found one lower by over 0.1 eV for 29 (18%), by 1.12 eV at most, and only a higher one for 25. It found one for 1 of the 2 that had none.", "In 14 random cases with no spin in the narrower cells, VASP's r²SCAN+rVV10 gave the saddles' heights over their two ends within 0.008 eV of this program's on average (1.0% of their mean size), and 0.04 eV at worst."], "outcome": "The top is a saddle that was converged on DFT's forces, with a negative curvature along its mode. DFT relaxations from its two sides gave the structures before and after it. Those could stop at 0.05 eV/Å, so either may be a shelf and no true minimum.", "top_above_the_reactants_eV": {"covered": {"rev-vdW-DF2": 0.46, "r²SCAN+rVV10": 0.55, "optB88-vdW": 0.43, "RPBE": 0.4, "range": "0.15 eV, 33% of their mean size (0.12 eV without RPBE)"}, "clean": {"rev-vdW-DF2": 0.41, "r²SCAN+rVV10": 0.47, "optB88-vdW": 0.39, "RPBE": 0.42}}, "top_above_the_free_molecule_eV": {"covered": {"rev-vdW-DF2": -2.0, "r²SCAN+rVV10": -2.17, "optB88-vdW": -1.99, "RPBE": -1.19, "range": "0.98 eV, 53% of their mean size (0.18 eV without RPBE)", "signs": "agree"}, "clean": {"rev-vdW-DF2": -1.98, "r²SCAN+rVV10": -2.21, "optB88-vdW": -1.94, "RPBE": -1.14}}, "top_above_the_products_eV": {"covered": {"rev-vdW-DF2": 2.01, "r²SCAN+rVV10": 2.1, "optB88-vdW": 1.99, "RPBE": 2.13, "range": "0.14 eV, 7% of their mean size (0.11 eV without RPBE)"}, "clean": {"rev-vdW-DF2": 1.94, "r²SCAN+rVV10": 2.12, "optB88-vdW": 1.93, "RPBE": 1.92}}, "reaction_energy_eV": {"covered": {"rev-vdW-DF2": -1.56, "r²SCAN+rVV10": -1.55, "optB88-vdW": -1.56, "RPBE": -1.73, "range": "0.18 eV, 11% of their mean size (0.01 eV without RPBE)", "signs": "agree"}, "clean": {"rev-vdW-DF2": -1.52, "r²SCAN+rVV10": -1.65, "optB88-vdW": -1.54, "RPBE": -1.5}}, "rise_of_the_top_from_the_clean_face_eV": {"rev-vdW-DF2": -0.02, "r²SCAN+rVV10": 0.04, "optB88-vdW": -0.05, "RPBE": -0.04, "range": "0.09 eV, of values near zero (0.09 eV without RPBE)", "signs": "differ"}, "rates": {"about": "By transition-state theory, at kT/h over the highest in free energy of the top and the two sides, with no tunnelling, diffusion or count of equivalent paths. Where two fragments meet, a constant is per site, and is to be multiplied by both coverages. The adsorbate's atoms vibrate harmonically on a rigid slab, with imaginary modes and those under 50 cm⁻¹ raised to that, which understates the entropy of what is loosely bound. They leave out the layer's own vibrations and the entropy of its arrangements.", "°C": [200, 300, 400], "forward": {"rev-vdW-DF2_zero_point_change_to_the_top_eV": -0.07, "rev-vdW-DF2_prefactor_over_the_top_at_300_°C_per_s": "1.2e+13", "log10_rate_constant_per_s": {"rev-vdW-DF2": [8.9, 9.7, 10.3], "r²SCAN+rVV10": [7.9, 8.9, 9.6], "optB88-vdW": [9.3, 10.0, 10.5], "RPBE": [9.5, 10.2, 10.7], "range": [1.6, 1.3, 1.1], "range_without_RPBE": [1.4, 1.1, 0.9]}}, "backward": {"rev-vdW-DF2_zero_point_change_to_the_top_eV": 0.02, "rev-vdW-DF2_prefactor_over_the_top_at_300_°C_per_s": "5.5e+12", "log10_rate_constant_per_s": {"rev-vdW-DF2": [-9.0, -5.2, -2.5], "r²SCAN+rVV10": [-9.9, -6.0, -3.2], "optB88-vdW": [-8.7, -4.9, -2.3], "RPBE": [-10.2, -6.2, -3.4], "range": [1.5, 1.3, 1.1], "range_without_RPBE": [1.2, 1.1, 0.9]}}, "from_the_gas": {"about": "Of an ideal gas that is trapped at every collision, and then either leaves or takes this step, on 15 sites a nm². It assumes a free way to where the path begins, which may be a ready hole in the layer, so the real chance may be orders of magnitude lower.", "collisions_per_site_and_s_at_10_Pa": [15000.0, 13000.0, 12000.0], "log10_chance_per_collision_if_the_way_in_is_free": {"rev-vdW-DF2": [0.0, 0.0, 0.0], "r²SCAN+rVV10": [0.0, 0.0, 0.0], "optB88-vdW": [0.0, 0.0, 0.0], "RPBE": [0.0, 0.0, 0.0], "range": [0.0, 0.0, 0.0], "range_without_RPBE": [0.0, 0.0, 0.0]}}}, "in_rev-vdW-DF2": {"apart": {"HCHO*": "C to 3 Mo; H to 1 Mo; O to 2 Mo", "CH2*": "C to 3 Mo; H to 1 Mo", "O*": "O to 3 Mo"}, "along_the_path": {"before": {"eV_against_the_top_on_the_structures_mesh": -0.43, "parting_C1–O4_Å": 1.44, "bonded": "C to 3 Mo; H to 1 Mo; O to 2 Mo"}, "top": {"eV_against_the_top_on_the_structures_mesh": 0.0, "parting_C1–O4_Å": 1.92, "bonded": "C to 3 Mo; H to 1 Mo; O to 2 Mo"}, "after": {"eV_against_the_top_on_the_structures_mesh": -1.88, "parting_C1–O4_Å": 2.9, "bonded": "C to 3 Mo; H to 1 Mo; O to 3 Mo"}}, "at_the_top": {"bonds_to_the_slab_Å": {"C1–Mo(s)": [2.2, 2.25, 2.61], "H2–Mo(s)": [2.1], "O4–Mo(s)": [1.98, 2.09]}, "own_bonds_Å": {"C1–H2": 1.14, "C1–H3": 1.1}, "bader_charge_e": -1.19, "bader_charges_e": {"C1": -0.44, "H2": 0.04, "H3": 0.13, "O4": -0.92}, "work_function_eV": {"the_layer_alone": 5.43, "with_it": 5.54}, "wavenumbers_cm-1": "476i 136 284 309 447 493 513 735 894 1361 2603 3018", "to_the_nearest_spectators_Å": ["H3–F(l) 2.49", "H2–P(l) 3.17", "O4–F(l) 3.30"], "structure_Å": "C1 0.00 0.00 1.63; H2 -1.00 -0.40 1.99; H3 0.57 0.14 2.56; O4 -0.75 1.76 1.50; Mo(s) -1.36 -0.63 -0.06; Mo(s) 1.36 -0.58 0.00; Mo(s) 0.55 1.97 0.02; Mo(s) -2.22 1.98 0.04; F(l) 2.77 1.06 3.29; P(l) -4.12 -0.80 2.34; F(l) -0.06 4.88 2.33"}}, "doubts": ["The barrier to getting through the layer from the gas has no estimate here, and may be what limits this step."], "run_times": ["a search for a fragment's layers with the learned potential PET-MAD (100 atoms): 1,724 s on 16 vCPUs (AMD EPYC).", "anneals by molecular dynamics, and relaxations with a learned potential, and not DFT (80 atoms): 136 s on one shared H100.", "relaxations with a learned potential, and not DFT (80 atoms): 2 s on one shared H100.", "rev-vdW-DF2 relaxation of a slab in our DFT code, 4 runs (80 atoms): 126 to 213 s each on 16 vCPUs (AMD EPYC).", "rev-vdW-DF2 single point on a slab in our DFT code, with a search for lower electronic states, 3 runs (80 to 84 atoms): 33 to 999 s each on 16 vCPUs (AMD EPYC, Intel Xeon).", "a search for a fragment's poses with the learned potential PET-MAD (68 atoms): 79 s on 16 vCPUs (AMD EPYC).", "a search for a step's saddles with the learned potential PET-MAD, 2 runs (68 to 84 atoms): 536 to 1,000 s each on 16 vCPUs (AMD EPYC).", "a search for a fragment's poses among spectators with the learned potential PET-MAD (84 atoms): 565 s on 16 vCPUs (Intel Xeon).", "rev-vdW-DF2 search for a saddle and its ends in our DFT code, with the learned potential PET-MAD choosing the steps (84 atoms): 955 s on 16 vCPUs (AMD EPYC).", "r²SCAN+rVV10 single point on a slab in our DFT code, with a search for lower electronic states, 2 runs (80 to 84 atoms): 118 to 188 s each on 16 vCPUs (AMD EPYC).", "optB88-vdW single point on a slab in our DFT code, with a search for lower electronic states, 2 runs (80 to 84 atoms): 39 to 67 s each on 16 vCPUs (AMD EPYC, Intel Xeon).", "RPBE single point on a slab in our DFT code, with a search for lower electronic states, 2 runs (80 to 84 atoms): 34 to 67 s each on 16 vCPUs (AMD EPYC).", "rev-vdW-DF2 force constants of an adsorbate by finite differences in our DFT code (84 atoms): 501 s on 16 vCPUs (AMD EPYC)."]}